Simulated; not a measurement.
{"formula": "Y2Sc4C3S3", "space_group": "C2/c", "property": "refractive index and optical absorption", "method": {"name": "r²SCAN by independent particles, moved to HSE06's gap, without excitons, local fields, phonons or spin–orbit coupling", "program": "dft", "known_error": "In our tests on 54 crystals with direct gaps over 1.2 eV, it missed the refractive index measured below the gap by 3% on average, while Abbe numbers were about a quarter too high, and absorption near the edge was often only half the measured."}, "notes": ["Coordinates of k are in the reciprocal axes of the conventional cell."], "caution": "The crystal's structure or ground state is in some doubt; see the notes after the results.", "values": {"refractive_index_at_long_wavelengths": 3.35, "electronic_permittivity": 11.2, "refractive_index_at_589_nm": 3.52, "refractive_index_at_589_nm_by_polarisation": {"along b": 3.42, "along a": 3.42, "perpendicular to the ab plane": 3.78}, "birefringence_at_long_wavelengths": 0.314, "birefringence_at_589_nm": 0.366, "abbe_number": null, "onset_of_direct_absorption_at_1_per_μm_eV": 1.13, "onset_above_band_gap_eV": 0.6, "onset_of_direct_absorption_at_10_per_μm_eV": 1.35, "direct_absorption_at_589_nm_per_μm": 18, "efficiency_of_an_ideal_solar_cell_0.5_μm_thick_by_direct_absorption_percent": 10.3}, "structure": {"cell": {"a": 10.617, "b": 6.127, "c": 12.784, "beta": 105.97}, "sites": [["Y", "8f", 0.0476, 0.0831, 0.8923], ["Sc", "8f", 0.1171, 0.4187, 0.1001], ["Sc", "8f", 0.2156, 0.4165, 0.3999], ["C", "4c", 0.25, 0.25, 0], ["C", "8f", 0.0875, 0.2625, 0.5], ["S", "4e", 0, 0.5669, 0.25], ["S", "8f", 0.1751, 0.0922, 0.2498]], "relaxed_in": "r²SCAN", "starting_structure": "a calculated one from the Open Quantum Materials Database"}, "ground_state": {"method": "r²SCAN", "program": "dft", "energy_above_hull_meV_per_atom": 47, "magnetic_order": "none"}, "notes_on_the_results": {"notes": ["Every transition is moved up by 0.46 eV, which makes the least direct gap 1.13 eV, as in HSE06. The band gap in HSE06 is 0.53 eV, and without phonons nothing is absorbed between the two.", "The transition across r²SCAN's least direct gap, at the zone-boundary point k = (1, 0, 0), is allowed: its Kane energy 2|p|²/m is 1.45 eV, as a mean over polarisations.", "Some polarisation reaches 1 per μm at 1.13 eV, and at 1.62 eV all of them do, a spread of 0.49 eV. The first polarisation lies along a and the last perpendicular to the ab plane, 90° apart.", "Up to 8 eV, the mean ε₂, smoothed by 0.1 eV, has peaks of 12 at 3.0 eV and 8.9 at 6.2 eV.", "Light of 589 nm lies above the direct gap, so the index there is the real part of a complex one, which we haven't tested and which can change fast with the wavelength. The mean index doesn't rise from 656 nm to 486, where it is 3.52 and 3.45, so it has no Abbe number.", "Sunlight (AM1.5G) offers 65.6 mA/cm² above the band gap of 0.53 eV, of which a film 500 nm thick on a mirror, with no reflection at its front, absorbs 42.9 by direct transitions. With only the radiative loss of a perfect absorber with that gap, a film's efficiency would be 10.3%. With so indirect a gap a real film also absorbs with a phonon's help, as silicon does, and could be far more efficient.", "The onsets share the error of HSE06's gap. In our tests on 27 semiconductors to which it gave under 1 eV, HSE06 missed the measured gap by 0.2 eV on average.", "The remaining notes are on the crystal's structure and ground state.", "In r²SCAN, a gap as narrow as this crystal's is often half the real one, or less."]}, "run_times": {"this_property": ["HSE06 single point with band energies (24 atoms, 50 k-points, bands at 4 k-points): 38 s on 32 vCPUs (AMD EPYC).", "r²SCAN single point with independent-particle optics, 2 runs (24 atoms, 100 k-points): 20 s (1 k-point for the optics, 93 empty bands) and 15 min (141 empty bands, k·p interpolation between the k-points) on 16 vCPUs (AMD EPYC).", "Together these used 4.5 vCPU-hours."]}}